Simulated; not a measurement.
{"formula": "PdSiS", "space_group": "Pca2_1", "property": "effective masses", "method": {"name": "r²SCAN without spin–orbit coupling or phonons, as the bare bands' conductivity masses, averaged over each edge's carriers at 300 K", "program": "The DFT code and BoltzTraP2 26.3.1", "known_error": "In our tests against HSE06 with spin–orbit coupling, r²SCAN's mean masses were 8% off for the electrons of 12 semiconductors and 13% off for the holes of nine, which were mostly too light."}, "notes": ["A carrier's mass is the harmonic mean over directions.", "The distance to the next band is the least at one k-point, among the states within 0.1 eV of the edge.", "Coordinates of k are in the reciprocal axes of the conventional cell."], "values": {"electron_mass_mₑ": 0.21, "electron_masses_by_direction_mₑ": {"along c": 0.19, "along a": 0.19, "along b": 0.28}, "electron_density_of_states_mass_mₑ": 0.52, "effective_density_of_conduction_states_at_300_K_per_cm3": 9.3e+18, "conduction_bottom_at": "near k = (0.37, 0.49, 0.34)", "distance_to_the_next_conduction_band_eV": 0.61, "hole_mass_mₑ": 0.43, "hole_masses_by_direction_mₑ": {"along a": 0.29, "along b": 0.49, "along c": 0.67}, "hole_density_of_states_mass_mₑ": 1.2, "effective_density_of_valence_states_at_300_K_per_cm3": 3.2e+19, "valence_top_at": "near k = (0.47, 0.45, 0)", "distance_to_the_next_valence_band_eV": 0.0}, "structure": {"cell": {"a": 5.803, "b": 5.93, "c": 5.735}, "sites": [["Pd", "4a", 0.0128, 0.2396, 0], ["Si", "4a", 0.1024, 0.1325, 0.3948], ["S", "4a", 0.1123, 0.6414, 0.1029]], "relaxed_in": "r²SCAN", "starting_structure": "a calculated one from the Alexandria database"}, "ground_state": {"method": "r²SCAN", "program": "dft", "energy_above_hull_meV_per_atom": 154, "magnetic_order": "none"}, "notes_on_the_results": {"notes": ["The valence band comes within 0.02 eV of its top at the zone-boundary point k = (0.5, 0.5, 0) too.", "The remaining notes are on the crystal's structure and ground state.", "At its size, the gap in r²SCAN is typically 20 to 40% too narrow, by our tests, and can be under half the real one."]}, "run_times": {"this_property": ["r²SCAN single point with band energies, 2 runs (12 atoms, 108 k-points): 13 s (bands at 2 k-points) and 23 s (bands at 54 k-points) on 4 vCPUs (AMD EPYC).", "r²SCAN single point with band energies, 5 runs (12 atoms, 108 k-points): from 11 s (bands at 320 k-points) to 22 s (bands at 240 k-points) on 16 vCPUs, summing to 78 s.", "BoltzTraP2, band interpolation and Boltzmann transport (12 atoms, 5 bands, 777 irreducible k-points): 23 s on 4 vCPUs (AMD EPYC).", "Together these used 25 vCPU-minutes."]}}